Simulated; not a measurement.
{"subject": "Ge with Al on 0.781% of the Ge sites (3.4×10²⁰ cm⁻³)", "series": ["Dopants on 0.781% of the Ge sites of Ge (3.4×10²⁰ cm⁻³)", "Al in Ge"], "host": {"name": "Ge", "space_group": "Fd-3m", "conventional_vectors_ang": {"a": [5.676, 0.0, 0.0], "b": [0.0, 5.676, 0.0], "c": [0.0, 0.0, 5.676]}, "about": "Its lattice was relaxed beforehand in our DFT code, with r²SCAN. Its conduction edge is taken at L, whose valleys hold nearly all of its electrons, though at this lattice most of these methods put the valley at Γ a little lower.", "conduction_edge_at": "L", "valence_edge_at": "Γ"}, "cell": {"about": "One neutral dopant in a periodic cell with the undoped lattice, so the dopants form an ordered array, all of them substitutional, with no pairs, clusters or compensating defects. It doesn't show whether so much can be dissolved, or how much of it would be active in a real sample. In particular, one neutral dopant can't form a negative DX centre by taking another's electron.", "formula": "Ge127Al", "nearest_dopants_apart_ang": 16.1, "vectors_ang": [[0.0, 11.353, 11.353], [11.353, 0.0, 11.353], [11.353, 11.353, 0.0]]}, "structure": {"method": "r²SCAN in VASP 6.6.1 (our patched build), on a k-mesh of 3×3×3, through Γ, with our own optimiser. PBEsol first relaxed 6 starts with no symmetry in a cell of 64 atoms: the dopant on its site, with its neighbours moved out or in, with a bond broken in either of two ways, and shaken. r²SCAN then relaxed the lowest few there, each with the symmetry that it nearly had, and the best once more with no symmetry and a bond stretched. The lowest, and up to three others that might be lower at this concentration, were then relaxed in this cell. A form with less symmetry is taken only if it's lower by about 0.03 eV. In r²SCAN, a dopant whose valence differs from the replaced atom's began with a moment, and unless one is given lost it, or was lower without it. A hybrid's own relaxation, which wasn't run, might trap a carrier that this leaves free.", "site": "Ge site, beside 4 Ge", "point_group": "-43m", "keeps_the_site's_symmetry": true, "dopant's_move_ang": 0.0, "bonds_ang": ["Ge 2.448", "Ge 2.448", "Ge 2.448", "Ge 2.448"], "the_replaced_atom's_bonds_ang": ["Ge 2.458", "Ge 2.458", "Ge 2.458", "Ge 2.458"], "atoms_near_the_dopant_ang": ["Al 0.000 0.000 0.000", "Ge -1.414 1.414 1.414", "Ge 1.414 -1.414 1.414", "Ge 1.414 1.414 -1.414", "Ge -1.414 -1.414 -1.414", "Ge 2.837 2.836 -0.020", "Ge -2.836 -2.836 -0.020", "Ge 2.836 -0.020 2.837", "Ge 0.020 -2.836 2.837", "Ge -2.837 -0.020 -2.836", "Ge 0.020 2.836 -2.836", "Ge -0.020 2.836 2.836", "Ge -2.836 0.020 2.836", "Ge -2.837 2.836 0.020", "Ge -0.020 -2.837 -2.837", "Ge 2.837 0.020 -2.836", "Ge 2.836 -2.837 0.020"]}, "lattice_strain": {"method": "r²SCAN in VASP 6.6.1 (our patched build): the doped cell's stress, less the undoped cell's and corrected for the plane waves' cutoff and the forces left on its atoms, over the host's stiffness. This is the strain that would free the cell, to first order, averaged over the dopant's orientations. It includes the free carriers' own effect. The bands below are at the undoped lattice, and the gap's further change is the undoped host's under this strain, in r²SCAN.", "known_error": "Against measured lattices, for 17 dopants in Si, Ge, diamond, GaAs, GaSb and two oxides, the median error in the strain over the dopants' density was 0.25 Å³, or 9%, with every sign right, which passed our check. In those oxides, Nb's in SrTiO₃ was 1% too large, and Sn's in In₂O₃ 37% too small. It has no layered host.", "mean_linear_strain_percent": 0.023, "linear_strain_over_the_dopants'_density_ang3": 0.68, "gap's_further_change_eV": -0.002}, "bands": {"method": "Each method is a self-consistent run in VASP 6.6.1 (our patched build) on the structure above, with a Gaussian smearing of 0.08 eV and no spin–orbit coupling. Our own script unfolds its orbitals by projecting them on the host's Bloch states. A doped cell's band edge is where most of the weight of the host's edge state has gone, so the dopant's own states may lie in the gap beyond it. Where the dopant splits degenerate states, an edge or valley is the mean of those that fold onto one k-point of the cell. Changes are from the same cell with no dopant, and an edge's own shift is against the mean potential at the cores of the host's atoms beyond the dopant's neighbours. A share on an atom is that of the weight within all the atoms' spheres. Carriers count as free where over half of their orbital (or 35%, if that gives a whole number of them) lies on the host's few states nearest the edge, or nearly all on its nearest dozen, and the edge itself holds some. Two filled orbitals that share one such state evenly count as one. The plane waves reach 330 eV, with the PAW files Al_GW and Ge_GW. The undoped host's Fermi surface for that many carriers comes from fine k-meshes of its primitive cell, in the same method, at 0 K, and gives the rigid bands' values. The unfolded band's shift and slope at 4 pairs of k-points then give the values with the dopant, and those with the same carriers in a uniform background in its place. Those points lie away from the array's Bragg planes, on HSE06's surface for the nearest of 0.5, 1, 2 or 3 carriers in the cell. An ordered array also slows an orbital just by mixing in the host's states that it folds nearby, as a random alloy wouldn't. So the slope is divided by that which the same mixture of up to 14 of the nearest would have in the rigid bands. The Fermi level and the edges keep the array's repulsion between those states, except among nearly level ones, whose mean is taken. The optical mass is ne²/ε₀ωp², with ωp unscreened, so a measured plasma edge lies lower by about √ε∞. It has no enhancement by phonons. None of these functionals has the carriers' dynamical screening, which narrows a real doped crystal's gap, and only the hybrid has part of their exchange. The absorption edge is the lowest vertical transition that the carriers don't block, whether or not it's allowed, with no excitons or band tails. The band that holds no carriers is taken to shift as its edge does. The array folds host states near the valence edge onto each other, and the dopant's self-consistent potential mixes them. The scattering potential is the root-mean-square matrix element between those that first become nearly level, about 0.28 eV from the edge and 0.48 Å⁻¹ apart, times the cell's volume. Where a second band is nearly level at the same wavevector, the mean includes the element with it too, which may be zero by symmetry. In the Born approximation the rate of scattering between them goes as its square. It isn't a mobility, and says nothing of scattering between other states. It's left out where the dopant mixes them strongly with further levels.", "known_error": "The masses missed our check against measured plasma energies: for 10 pairs of host and dopant, HSE06's median error was 32%, and the meta-GGAs' 19 to 34%. In HSE06, Mo in In₂O₃ got no mass, and counts as a miss. P in Ge was within 1%, Sn in In₂O₃ about 10% too light, C in GaAs 45% too heavy, and Nb in SrTiO₃ 65% too light. Two labs' masses for Al in ZnO themselves differ by a factor of 1.8. The rise of the absorption edge, or of the Fermi level over the valence edge, missed our check: for 10 donors in oxides and GaN, HSE06's was always above the measured one, by a median of 0.24 eV, or 82%, and the meta-GGAs' by 0.23 to 0.29 eV. It had the right order in 39 of the 41 pairs of one lab's samples that differ by over 0.05 eV. The gap's narrowing by carriers missed our check: for Si in β-Ga₂O₃ and Zn in GaAs, HSE06 gave only about 12% of that inferred from measurements, and the meta-GGAs about 5%. In our tests on F in ZnO and Al in Si, a cutoff of 620 eV with finer grids moved the meta-GGAs' change of gap, Fermi level and mass by at most 1%. For Al in 54 atoms of Si, a finer k-mesh moved HSE06's by 3%, 1% and under 1%. The array's shape matters. For 147 dopants in two shapes of cell, scaled to one concentration, r²SCAN's change of gap differed by a median of 0.012 eV (28% of it), and for one in ten by over 0.04 eV, or more than its own size. Between two shapes of cell, for 120 donors and acceptors in r²SCAN, the dopant's effect on the Fermi level differed by a median of 0.006 eV (2% of its depth), and for one in ten by over 0.04 eV (9%). Its effect on the mass differed by under 4% of the mass for nine in ten.", "r²SCAN, a meta-GGA": {"k_mesh": "5×5×5, through Γ", "spin": "It was run without spin.", "outcome": "Each dopant gives 1 free hole to the host's valence band, or 3.4×10²⁰ cm⁻³.", "undoped_gap_eV": 0.448, "gap_change_eV": -0.012, "conduction_edge": {"shift_eV": 0.03, "weight_kept_percent": 98, "on_the_dopant_percent": 0.2, "split_between": [{"shift_eV": 0.017, "weight_percent": 75}, {"shift_eV": 0.089, "weight_percent": 19}]}, "valence_edge": {"shift_eV": 0.041, "weight_kept_percent": 98, "on_the_dopant_percent": 0.8}, "next_valleys": [{"band": "conduction", "at": "Γ", "from_the_edge_when_undoped_eV": -0.062, "change_eV": 0.01}, {"band": "conduction", "at": "0.81 of the way from Γ to X", "from_the_edge_when_undoped_eV": 0.346, "change_eV": -0.008}], "free_holes": {"with_the_dopant": {"fermi_level_below_the_valence_edge_eV": 0.21, "fermi_level_below_the_conduction_edge_eV": 0.646, "optical_mass_in_electron_masses": 0.263, "unscreened_plasma_energy_eV": 1.34}, "undoped_in_a_uniform_background": {"gap_change_eV": 0.004, "fermi_level_below_the_valence_edge_eV": 0.214, "absorption_edge's_rise_eV": 0.396, "optical_mass_in_electron_masses": 0.261, "unscreened_plasma_energy_eV": 1.34}, "undoped_with_rigid_bands": {"fermi_level_below_the_valence_edge_eV": 0.214, "absorption_edge's_rise_eV": 0.398, "optical_mass_in_electron_masses": 0.26, "unscreened_plasma_energy_eV": 1.35, "states_at_the_fermi_level_per_eV_cm3": 2.6e+21}, "rigid_bands'_change_with_spin_orbit_coupling": {"fermi_level's_depth_eV": 0.088, "optical_mass_percent": 20}}, "band_at_the_fermi_surface": {"slope_over_the_undoped_band's": 0.99, "at_each_pair_of_k_points": [0.99, 0.99, 0.99, 0.99], "with_only_the_seven_nearest_put_down_to_the_array": 0.99, "with_the_array's_own_slowing": 0.98, "weight_kept_percent": 97, "on_the_dopant_percent": 0.9, "mostly_in_its_shell": "p", "on_the_replaced_atom_when_undoped_percent": 0.8}, "scattering_potential_for_holes_eV_ang3": 43.0, "notes": ["It's given no absorption edge with the dopant, since the conduction band wasn't followed at that transition's k-point.", "In this method the undoped conduction band has another state 0.06 eV further into the gap than the edge that is followed, and so a narrower gap than is given."]}, "TASK, a meta-GGA made for band gaps": {"k_mesh": "5×5×5, through Γ", "spin": "It was run without spin.", "outcome": "Each dopant gives 1 free hole to the host's valence band, or 3.4×10²⁰ cm⁻³.", "undoped_gap_eV": 0.785, "gap_change_eV": -0.014, "conduction_edge": {"shift_eV": 0.031, "weight_kept_percent": 98, "on_the_dopant_percent": 0.2, "split_between": [{"shift_eV": 0.019, "weight_percent": 75}, {"shift_eV": 0.093, "weight_percent": 20}]}, "valence_edge": {"shift_eV": 0.045, "weight_kept_percent": 98, "on_the_dopant_percent": 0.7}, "next_valleys": [{"band": "conduction", "at": "Γ", "from_the_edge_when_undoped_eV": -0.077, "change_eV": 0.011}, {"band": "conduction", "at": "0.81 of the way from Γ to X", "from_the_edge_when_undoped_eV": 0.439, "change_eV": -0.01}], "free_holes": {"with_the_dopant": {"fermi_level_below_the_valence_edge_eV": 0.231, "fermi_level_below_the_conduction_edge_eV": 1.002, "optical_mass_in_electron_masses": 0.246, "unscreened_plasma_energy_eV": 1.38}, "undoped_in_a_uniform_background": {"gap_change_eV": 0.004, "fermi_level_below_the_valence_edge_eV": 0.235, "absorption_edge's_rise_eV": 0.423, "optical_mass_in_electron_masses": 0.244, "unscreened_plasma_energy_eV": 1.39}, "undoped_with_rigid_bands": {"fermi_level_below_the_valence_edge_eV": 0.235, "absorption_edge's_rise_eV": 0.424, "optical_mass_in_electron_masses": 0.243, "unscreened_plasma_energy_eV": 1.39, "states_at_the_fermi_level_per_eV_cm3": 2.3e+21}}, "band_at_the_fermi_surface": {"slope_over_the_undoped_band's": 0.99, "at_each_pair_of_k_points": [0.99, 0.99, 0.99, 0.99], "with_only_the_seven_nearest_put_down_to_the_array": 0.99, "with_the_array's_own_slowing": 0.98, "weight_kept_percent": 97, "on_the_dopant_percent": 0.9, "mostly_in_its_shell": "p", "on_the_replaced_atom_when_undoped_percent": 0.8}, "scattering_potential_for_holes_eV_ang3": 42.0, "notes": ["It's given no absorption edge with the dopant, since the conduction band wasn't followed at that transition's k-point.", "In this method the undoped conduction band has another state 0.08 eV further into the gap than the edge that is followed, and so a narrower gap than is given."]}, "LAK, a meta-GGA made for gaps and bonding": {"k_mesh": "5×5×5, through Γ", "spin": "It was run without spin.", "outcome": "Each dopant gives 1 free hole to the host's valence band, or 3.4×10²⁰ cm⁻³.", "undoped_gap_eV": 0.754, "gap_change_eV": -0.017, "conduction_edge": {"shift_eV": 0.029, "weight_kept_percent": 98, "on_the_dopant_percent": 0.1, "split_between": [{"shift_eV": 0.02, "weight_percent": 87}, {"shift_eV": 0.107, "weight_percent": 11}]}, "valence_edge": {"shift_eV": 0.046, "weight_kept_percent": 98, "on_the_dopant_percent": 0.9}, "next_valleys": [{"band": "conduction", "at": "Γ", "from_the_edge_when_undoped_eV": 0.032, "change_eV": 0.004}, {"band": "conduction", "at": "0.81 of the way from Γ to X", "from_the_edge_when_undoped_eV": 0.3, "change_eV": -0.006}], "free_holes": {"with_the_dopant": {"fermi_level_below_the_valence_edge_eV": 0.205, "fermi_level_below_the_conduction_edge_eV": 0.942, "optical_mass_in_electron_masses": 0.276, "unscreened_plasma_energy_eV": 1.31}, "undoped_in_a_uniform_background": {"gap_change_eV": 0.002, "fermi_level_below_the_valence_edge_eV": 0.208, "absorption_edge's_rise_eV": 0.371, "optical_mass_in_electron_masses": 0.273, "unscreened_plasma_energy_eV": 1.31}, "undoped_with_rigid_bands": {"fermi_level_below_the_valence_edge_eV": 0.209, "absorption_edge's_rise_eV": 0.375, "optical_mass_in_electron_masses": 0.272, "unscreened_plasma_energy_eV": 1.32, "states_at_the_fermi_level_per_eV_cm3": 2.6e+21}}, "band_at_the_fermi_surface": {"slope_over_the_undoped_band's": 0.99, "at_each_pair_of_k_points": [0.99, 0.99, 0.99, 0.99], "with_only_the_seven_nearest_put_down_to_the_array": 0.99, "with_the_array's_own_slowing": 0.97, "weight_kept_percent": 97, "on_the_dopant_percent": 1.0, "mostly_in_its_shell": "p", "on_the_replaced_atom_when_undoped_percent": 0.8}, "scattering_potential_for_holes_eV_ang3": 42.0, "notes": ["It's given no absorption edge with the dopant, since the conduction band wasn't followed at that transition's k-point."]}, "no_result": {"HSE06": "It wasn't run in this cell."}, "agreement": "The methods agree on the number of free carriers. At the undoped lattice the gap narrows in r²SCAN, TASK and LAK. Against the rigid bands', the optical mass changes by no more than 8% in r²SCAN, TASK and LAK."}, "run_times": ["PBEsol relaxation of a doped cell in VASP, 6 runs (64 atoms): 160 to 340 s each on 8 vCPUs (AMD EPYC, Intel Xeon).", "r²SCAN relaxation of a doped cell in VASP (64 atoms): 268 s on 16 vCPUs (AMD EPYC).", "r²SCAN relaxation of a doped cell in VASP, 2 runs (64 to 128 atoms): 732 to 988 s each on 32 vCPUs (AMD EPYC).", "r²SCAN bands of the doped cell in VASP (128 atoms): 1,602 s on 32 vCPUs (Intel Xeon).", "r²SCAN stress of the doped cell in VASP (128 atoms): 2,639 s on 32 vCPUs (AMD EPYC).", "r²SCAN stress of the undoped cell in VASP (128 atoms): 1,614 s on 32 vCPUs (Intel Xeon).", "r²SCAN bands of the undoped cell in VASP (128 atoms): 1,005 s on 32 vCPUs (Intel Xeon).", "r²SCAN bands of the undoped cell with carriers in a uniform background in VASP (128 atoms): 1,754 s on 32 vCPUs (AMD EPYC).", "TASK bands of the doped cell in VASP (128 atoms): 1,025 s on 32 vCPUs (AMD EPYC).", "TASK bands of the undoped cell in VASP (128 atoms): 1,627 s on 32 vCPUs (AMD EPYC).", "TASK bands of the undoped cell with carriers in a uniform background in VASP (128 atoms): 1,844 s on 32 vCPUs (Intel Xeon).", "LAK bands of the doped cell in VASP (128 atoms): 1,806 s on 32 vCPUs (AMD EPYC).", "LAK bands of the undoped cell in VASP (128 atoms): 2,562 s on 32 vCPUs (AMD EPYC).", "LAK bands of the undoped cell with carriers in a uniform background in VASP (128 atoms): 1,903 s on 32 vCPUs (AMD EPYC)."]}